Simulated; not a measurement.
{"formula": "Y2TaPt9", "space_group": "P4/mmm", "property": "electric field gradients and quadrupole couplings", "method": {"name": "r²SCAN", "program": "dft", "known_error": "These runs use's own PAW data, which differ from the ground state's."}, "notes": ["The gradients are for atoms at rest. Vzz is the tensor's principal value of largest size. A coupling is the size of eQVzz/h, for the isotope's tabulated quadrupole moment Q (Stone, IAEA, INDC(NDS)-0833, 2021). A site's number counts its element's sites in the structure's order.", "Spin–orbit coupling is left out, which can move the gradients at and beside Ta and Pt. In our tests it moved some heavy elements' by next to nothing, and Bi's in Bi₂Se₃ by over half."], "caution": "Some of these results are doubtful; see the notes after them.", "values": {"sites": {"Y": {"Vzz_1e21_V_per_m2": 0.89, "asymmetry": 0.0}, "Ta": {"Vzz_1e21_V_per_m2": -5.93, "asymmetry": 0.0, "isotope": "181Ta", "quadrupole_coupling_size_MHz": 455, "highest_NQR_line_MHz": 97.5}, "Pt1": {"Vzz_1e21_V_per_m2": -8.16, "asymmetry": 0.0, "Vzz_axis": "along c"}, "Pt2": {"Vzz_1e21_V_per_m2": -11.6, "asymmetry": 0.12, "Vzz_axis": "at right angles to c"}, "Pt3": {"Vzz_1e21_V_per_m2": -11.5, "asymmetry": 0.0, "Vzz_axis": "along c"}, "Pt4": {"Vzz_1e21_V_per_m2": -9.03, "asymmetry": 0.06, "Vzz_axis": "at right angles to c"}}}, "structure": {"cell": {"a": 4.052, "c": 12.168}, "sites": [["Y", "2g", 0, 0, 0.333], ["Ta", "1a", 0, 0, 0], ["Pt", "1c", 0.5, 0.5, 0], ["Pt", "2e", 0, 0.5, 0.5], ["Pt", "2h", 0.5, 0.5, 0.3269], ["Pt", "4i", 0, 0.5, 0.1538]], "relaxed_in": "r²SCAN", "starting_structure": "a calculated one from the Alexandria database"}, "ground_state": {"method": "r²SCAN", "program": "dft", "energy_above_hull_meV_per_atom": 0, "magnetic_order": "none"}, "notes_on_the_results": {"notes": ["By Löwdin's projections in the DFT code, Pt2's d orbitals hold 9.02 electrons, and dxy + dx²−y² − (dxz + dyz)/2 − dz² is +0.04, with z along the axis of Vzz; Pt3's d orbitals hold 9.04 electrons, and dxy + dx²−y² − (dxz + dyz)/2 − dz² is +0.05, with z along the axis of Vzz; Pt4's d orbitals hold 8.97 electrons, and dxy + dx²−y² − (dxz + dyz)/2 − dz² is −0.01, with z along the axis of Vzz. These counts move charge from anions to cations, so they compare only between sites with like neighbours, and to about 0.03 electron. A positive imbalance makes Vzz more positive, but uneven p orbitals, which aren't counted, often outweigh it.", "The gradient at Pt1, Pt2, Pt3 and Pt4 is what is left of large parts that cancel.", "At Y and Ta, a coarser mesh of k-points may change the gradient by up to a quarter, or by 0.04 × 10²¹ V/m² where it is small.", "We haven't compared a gradient at Pt1, Pt2, Pt3 and Pt4 with measurement, so the known error doesn't cover it."]}, "run_times": {"this_property": ["r²SCAN single point with electric field gradients (12 atoms, 968 k-points): 53 s on 4 vCPUs (Intel Xeon).", "r²SCAN single point with electric field gradients on a coarser k-mesh as a check (12 atoms, 432 k-points): 33 s on 4 vCPUs (Intel Xeon).", "r²SCAN single point (12 atoms, 432 k-points): 22 s on 4 vCPUs (AMD EPYC).", "Together these used 7.2 vCPU-minutes."]}}